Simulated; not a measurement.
{"formula": "Sr2PtIrO6", "space_group": "C2/m", "property": "electric field gradients and quadrupole couplings", "method": {"name": "r²SCAN", "program": "dft", "known_error": "These runs use the DFT code's usual PAW data, as the ground state did."}, "notes": ["The gradients are for atoms at rest. Vzz is the tensor's principal value of largest size. A coupling is the size of eQVzz/h, for the isotope's tabulated quadrupole moment Q (Stone, IAEA, INDC(NDS)-0833, 2021). A site's number counts its element's sites in the structure's order.", "Spin–orbit coupling is left out, which can move the gradients at and beside Pt and Ir. In our tests it moved some heavy elements' by next to nothing, and Bi's in Bi₂Se₃ by over half.", "The gradients are those of the magnetic state, whose order, uneven filling of the orbitals or slight distortion can give a site a gradient or an asymmetry that the structure's symmetry forbids. Where it makes a site's atoms differ, the largest is given. An NQR line leaves out the hyperfine field of that order, which would split it.", "The gradient at Ir depends on how its open d shell is filled, which spin–orbit coupling, left out here, can change. In our tests on four salts of Fe with nearly degenerate d orbitals, the splittings were mostly 1.6 to 3 times too large.", "The remaining notes are on the crystal's structure and ground state.", "The ground state's two gaps alone don't show whether spin–orbit coupling has inverted the bands.", "With spin–orbit coupling a gap in r²SCAN is usually too narrow, unless the bands are inverted, so it needn't be nearer the real one than the gap without.", "The magnetic orders were compared without spin–orbit coupling, which is strong on Ir, and can change which is lowest.", "r²SCAN can choose the wrong magnetic order, or give one to a crystal that really has none."], "caution": "The crystal's structure or ground state is in some doubt; see the notes after the results.", "values": {"sites": {"Sr": {"Vzz_1e21_V_per_m2": -7.42, "asymmetry": 0.37, "isotope": "87Sr", "quadrupole_coupling_size_MHz": 54.7, "highest_NQR_line_MHz": 9.02}, "Pt": {"Vzz_1e21_V_per_m2": null}, "Ir": {"Vzz_1e21_V_per_m2": -21.1, "asymmetry": 0.03, "Vzz_axis": "towards a neighbouring O", "isotope": "191Ir", "quadrupole_coupling_size_MHz": 416, "highest_NQR_line_MHz": 208}, "O1": {"Vzz_1e21_V_per_m2": 4.21, "asymmetry": 0.01, "isotope": "17O", "quadrupole_coupling_size_MHz": 2.6, "highest_NQR_line_MHz": 0.781}, "O2": {"Vzz_1e21_V_per_m2": 11.0, "asymmetry": 0.5, "isotope": "17O", "quadrupole_coupling_size_MHz": 6.8, "highest_NQR_line_MHz": 1.95}}}, "structure": {"cell": {"a": 10.709, "b": 5.384, "c": 4.956, "beta": 108.01}, "sites": [["Sr", "4i", 0.2282, 0, 0.713], ["Pt", "2a", 0, 0, 0], ["Ir", "2d", 0, 0.5, 0.5], ["O", "4i", 0.3302, 0, 0.2305], ["O", "8j", 0.0747, 0.2473, 0.3046]], "relaxed_in": "r²SCAN", "starting_structure": "a calculated one from the Alexandria database"}, "ground_state": {"method": "r²SCAN", "program": "dft", "energy_above_hull_meV_per_atom": 35, "magnetic_order": "antiferromagnetic"}, "notes_on_the_results": {"notes": ["In 10²¹ V/m², Vzz comes out as +13.4 (asymmetry 0.25) at Pt. That isn't given as a value, since it's what is left of large parts that cancel, on which our codes have disagreed.", "By Löwdin's projections in the DFT code, Ir's d orbitals hold 6.64 electrons, and dxy + dx²−y² − (dxz + dyz)/2 − dz² is +0.13, with z along the axis of Vzz. These counts move charge from anions to cations, so they compare only between sites with like neighbours, and to about 0.03 electron. A positive imbalance makes Vzz more positive, but uneven p orbitals, which aren't counted, often outweigh it.", "The gradient at Ir is less sure than the known error says.", "The remaining notes are on the crystal's structure and ground state.", "Without a U, the gap in r²SCAN of a compound with moments on an open d shell can be several times too narrow."]}, "run_times": {"this_property": ["r²SCAN single point with electric field gradients (20 atoms, 320 k-points, spin-polarised): 49 s on 16 vCPUs (Intel Xeon).", "r²SCAN single point (20 atoms, 320 k-points, spin-polarised): 43 s on 16 vCPUs (AMD EPYC).", "Together these used 25 vCPU-minutes."]}}